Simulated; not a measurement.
{"formula": "BaMn2(PO4)2", "space_group": "R-3", "property": "electronic permittivity and Born charges", "method": {"name": "HSE06 perturbation theory, with the ions held, on the structure from r²SCAN+U (U = 1.7 eV on Mn), in its magnetic order", "program": "dft", "known_error": "In our tests of HSE06 on 15 magnetic insulators, beside four in which it gave no value or didn't finish, the electronic permittivity was typically 6% from the measured one, and no crystal's mean error was much over 10%, except in two compounds of Eu, whose values were 20 and 51% too high."}, "notes": ["The indices and the reflectance, at normal incidence, hold well below the gap and above the vibrations, and the polarisability is by Clausius and Mossotti's relation. A single permittivity is a mean over directions, and the single index and the reflectance follow from the mean electronic permittivity. The principal indices are listed lowest first, and the birefringence is their spread.", "Tensors have x along a and y in the plane of a and b, and a Born tensor is that of the atom at its site's listed position, with a row for each direction of the field. An element's sites are numbered in the structure's order.", "The structure's stability wasn't tested in HSE06.", "The remaining notes are on the crystal's structure and ground state.", "In our tests on oxides of divalent Mn or Ni, the gap in r²SCAN with a U was mostly too narrow, by up to 1.8 eV.", "r²SCAN+U can choose the wrong magnetic order, or give one to a crystal that really has none."], "structure": {"cell": {"a": 4.981, "c": 22.998}, "sites": [["Ba", "3a", 0, 0, 0], ["Mn", "6c", 0, 0, 0.1739], ["P", "6c", 0, 0, 0.4222], ["O", "6c", 0, 0, 0.3565], ["O", "18f", 0.0207, 0.3045, 0.555]], "relaxed_in": "r²SCAN+U (U = 1.7 eV on Mn)", "starting_structure": "a calculated one, made by putting other elements into a structure from the Materials Project or the Crystallography Open Database and relaxing it with the learned potential PET-OMat"}, "values": {"electronic_permittivity": 3.01, "refractive_index": 1.74, "principal_refractive_indices": [1.713, 1.747, 1.747], "birefringence": 0.034, "reflectance_below_the_gap": 0.072, "electronic_polarisability_Å3_per_formula_unit": 15.8, "electronic_permittivity_tensor": [[3.05, 0, 0], [0, 3.05, 0], [0, 0, 2.94]], "born_charges_e": [{"site": "Ba", "mean": 2.76, "tensor": [[2.74, -0.01, 0], [0.01, 2.74, 0], [0, 0, 2.81]]}, {"site": "Mn", "mean": 2.42, "tensor": [[2.56, 0.03, 0], [-0.03, 2.56, 0], [0, 0, 2.16]]}, {"site": "P", "mean": 3.52, "tensor": [[3.51, -0.01, 0], [0.01, 3.51, 0], [0, 0, 3.53]]}, {"site": "O1", "mean": -1.71, "tensor": [[-1.46, 0.01, 0], [-0.01, -1.46, 0], [0, 0, -2.23]]}, {"site": "O2", "mean": -1.87, "tensor": [[-1.69, 0.4, -0.35], [0.41, -2.3, 0.52], [-0.35, 0.44, -1.62]]}]}, "ground_state": {"method": "r²SCAN+U", "program": "dft", "energy_above_hull_meV_per_atom": 0, "magnetic_order": "antiferromagnetic"}, "run_times": {"this_property": ["HSE06 single point (13 atoms, 25 k-points, spin-polarised): 16 s on 16 vCPUs (AMD EPYC).", "HSE06 DFPT permittivity and Born charges with their ground state (13 atoms, 25 k-points, further k-points of its own for the field's response, spin-polarised): 2.4 min on 16 vCPUs (AMD EPYC).", "Together these used 42 vCPU-minutes."]}}